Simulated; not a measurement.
{"formula": "Pt2In2O7", "space_group": "Fd-3m", "property": "Seebeck coefficient against doping and temperature", "of": {"carriers": "electrons"}, "method": {"name": "Boltzmann equation at a constant relaxation time, on HSE06's bands with spin–orbit coupling", "program": "The DFT code and BoltzTraP2 26.3.1", "known_error": "In our only tests with gaps over 1 eV in r²SCAN, on three oxides and TiCoSb, whose gaps reach 2.2 eV, it fell short of all 14 measured coefficients, typically by a third. Our tests had bands that were fitted to HSE06's levels at fewer k-points."}, "notes": ["Each mass is that of one parabolic band with as many electrons and the same conductivity or Seebeck coefficient.", "While one sign of carrier conducts, the coefficient depends on how the relaxation time changes with energy, and not on its length. The second set of values has scattering in proportion to the density of states, which in doped crystals missed measurements by more, nearly always falling short, and sometimes had the wrong sign.", "The highest power factor is sought among the dopings of 10¹⁷ to 10²¹ per cm³ that give the coefficient the carriers' own sign, and leave the Fermi level within 0.5 eV of the gap.", "Doping only moves the Fermi level in the static crystal's bands, which is crude at 10²¹ per cm³. Phonon drag and polarons are left out, and whether the crystal can be so doped or so heated isn't calculated.", "The remaining notes are on the crystal's structure and ground state.", "In our tests on compounds of Rh, Ir, Pd, Pt or Au with oxygen or a halogen, the gap in r²SCAN was typically 30 to 50% narrower than HSE06's, which may itself be too wide.", "With spin–orbit coupling a gap in r²SCAN is usually too narrow, so it needn't be nearer the real one than the gap without."], "structure": {"origin_choice": 2, "cell": {"a": 9.993}, "sites": [["Pt", "16c", 0, 0, 0], ["In", "16d", 0.5, 0.5, 0.5], ["O", "8b", 0.375, 0.375, 0.375], ["O", "48f", 0.3426, 0.125, 0.125]], "relaxed_in": "r²SCAN", "starting_structure": "a calculated one from the Materials Project"}, "values": {"net_doping_per_cm3": [1e+18, 1e+19, 1e+20, 1e+21], "seebeck_coefficient_microvolt_per_K": {"300 K": [-373, -185, -51, -83], "600 K": [-505, -312, -161, -127], "900 K": [-658, -462, -282, -172]}, "seebeck_coefficient_with_scattering_by_density_of_states_microvolt_per_K": {"300 K": [-325, -139, 6, null], "600 K": [-431, -237, -65, 64], "900 K": [-543, -346, -156, 4]}, "conductivity_over_relaxation_time_1e18_per_ohm_m_s": {"300 K": [0.065, 0.64, null, 9.4], "600 K": [0.037, 0.35, 2.4, 8.4], "900 K": [0.014, 0.14, 1.2, 6.9]}, "fermi_level_above_the_conduction_band_bottom_eV": {"300 K": [-0.05, 0.02, 0.16, 0.29], "600 K": [-0.18, -0.06, 0.08, 0.23], "900 K": [-0.39, -0.21, -0.03, 0.17]}, "conductivity_mass_in_electron_masses": {"300 K": [0.43, 0.44, null, 3.0], "600 K": [0.77, 0.8, 1.2, 3.3], "900 K": [2.0, 2.0, 2.3, 4.1]}, "seebeck_mass_in_electron_masses": {"300 K": [0.39, 0.39, 0.37, null], "600 K": [0.55, 0.56, 0.73, 2.4], "900 K": [1.2, 1.2, 1.4, 2.5]}, "highest_power_factor_over_relaxation_time_1e10_W_per_m_K2_s": {"300 K": null, "600 K": null, "900 K": null}, "doping_at_that_power_factor_per_cm3": {"300 K": null, "600 K": null, "900 K": null}, "seebeck_coefficient_at_that_power_factor_microvolt_per_K": {"300 K": null, "600 K": null, "900 K": null}, "with_a_coefficient_of_at_least_100_microvolt_per_K": {"highest_power_factor_over_relaxation_time_1e10_W_per_m_K2_s": {"300 K": null}, "doping_at_that_power_factor_per_cm3": {"300 K": null}, "seebeck_coefficient_at_that_power_factor_microvolt_per_K": {"300 K": null}}, "gap_of_these_bands_eV": 3.59}, "ground_state": {"method": "r²SCAN", "program": "dft", "energy_above_hull_meV_per_atom": 0, "magnetic_order": "none"}, "notes_on_the_results": {"notes": ["HSE06's levels were calculated at every k-point. A rough fit to them, from r²SCAN's bands, served only to choose the first of those k-points.", "The bands have a gap of 3.59 eV, against a gap of 2.53 eV in r²SCAN with spin–orbit coupling.", "Within 0.3 eV of their bottom, the conduction bands have minima at Γ (one valley) and at Γ (one valley, shared by 2 bands, 0.28 eV higher).", "The sums count the calculated bands' states within 1.2 eV of the band edges, with BoltzTraP2's limit on the Fermi function's argument (fd._FD_XMAX) set to 60. For the second set, our script finds the mean squared velocity at each energy in bins of 0.005 meV, on up to eight randomly shifted k-meshes.", "BoltzTraP2 interpolated the bands from 20 k-points that symmetry leaves distinct, and misses further points near the edges by about 3 meV. As a check, the sums were repeated with those further points in the interpolation, with other random shifts. That changes the given tables of Seebeck coefficients and conductivities by 10% or less, with a coefficient's size taken as at least 86 μV/K and at most 500. Any that it changes by over 10%, or doesn't give, is null, as is an axis's coefficient wherever its conductivity is. So is any mass or power factor that rests on one, or itself changes by over 10%, or whose best doping isn't settled."]}, "run_times": {"this_property": ["r²SCAN+SOC single point with band energies, 4 runs (22 atoms, 4×4×4 k-mesh): from 9 s (bands at 3 k-points) to 19 s (bands at 32 k-points) on 16 vCPUs (AMD EPYC), summing to 52 s.", "Gaussian-process model of a hybrid's correction to the bands, 3 runs: 1 s each on 4 vCPUs (Intel Xeon), summing to 3 s.", "HSE06+SOC single point with band energies, 3 runs (22 atoms, 16 k-points, light settings): from 46 s (bands at 9 k-points) to 1.9 min (bands at 10 k-points) on 32 vCPUs, summing to 3.5 min.", "HSE06+SOC single point with band energies (22 atoms, 16 k-points, bands at 44 k-points, light settings): 18 min on 32 vCPUs (Intel Xeon).", "BoltzTraP2, band interpolation and Boltzmann transport, 2 runs (22 atoms, 15 bands): 21 s (20 irreducible k-points) and 25 s (44 irreducible k-points) on 4 vCPUs (AMD EPYC).", "BoltzTraP2, band interpolation and search for valleys (22 atoms, 15 bands, 20 irreducible k-points): 2 s on 4 vCPUs (AMD EPYC).", "Together these used 12 vCPU-hours."]}}